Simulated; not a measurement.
{"formula": "ZrTaNb", "space_group": "I4mm", "property": "Bader charges", "method": {"name": "r²SCAN, with Bader's analysis of the density", "program": "our DFT code", "known_error": "In our tests on over 100 crystals, our DFT code's and VASP's mean charges of an element differed by 0.01 e in the median, and by about 0.3 e at most, in perchlorates, where our DFT code's match a calculation with all the electrons."}, "notes": ["A Bader charge is not an oxidation state: in a salt it's usually smaller, and in an alloy it also counts how the atoms share the space.", "Our own script averages the atoms' charges, and gives any maximum of the density on a bond between two like atoms of a non-metal or metalloid to those atoms.", "Electrons between the atoms, as in an electride, count as an atom's unless the density has a maximum there.", "The values leave out spin–orbit coupling."], "values": {"mean_charges_e": {"Zr": 0.88, "Ta": -0.55, "Nb": -0.33}, "mean_basin_volumes_Å3": {"Zr": 17.1, "Ta": 22.0, "Nb": 20.1}}, "structure": {"cell": {"a": 3.383, "c": 10.345}, "sites": [["Zr", "2a", 0, 0, 0], ["Ta", "2a", 0, 0, 0.3157], ["Nb", "2a", 0, 0, 0.6798]], "relaxed_in": "r²SCAN", "starting_structure": "a calculated one from the Alexandria database"}, "ground_state": {"method": "r²SCAN", "program": "our DFT code", "energy_above_hull_meV_per_atom": 86, "magnetic_order": "none"}, "run_times": {"this_property": ["Our DFT code, r²SCAN single point with Bader charges (3 atoms, 4,000 k-points): 17 s on 4 vCPUs (AMD EPYC)."]}}